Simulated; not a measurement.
{"formula": "KAlSiS4", "space_group": "I-4", "property": "lattice thermal conductivity", "of": {"temperature_K": 300}, "method": {"name": "the phonons' Boltzmann equation with three-phonon, four-phonon and isotope scattering, and wave-like tunnelling between branches, on forces from r²SCAN+rVV10", "program": "The DFT code, phono3py 4.13 and FourPhonon 1.3, with our own scripts for the force constants", "known_error": "In our test of r²SCAN near 300 K on 7 crystals with such strongly damped phonons, it was typically a factor of 1.4 from the measured value, and mostly too low."}, "notes": ["The crystal is taken as perfectly ordered, and any mixing of its elements on one kind of site, as in a solid solution, would usually lower the conductivity, and greatly if their masses differ widely.", "The conductivity is a mean over directions, for the perfect lattice as it is at 0 K, whether or not that survives to this temperature.", "The force constants were fitted to the forces in 206 randomly displaced supercells, with Born charges found by perturbation theory with r²SCAN.", "The strongest bonds set the cubic forces' share, which says little of a loosely held atom.", "The carriers' medians are weighted by the heat that each mode carries, and that of the free path needn't be the product of the other two. These medians follow whichever modes still carry the heat, so more scattering can raise them.", "The carriers' speed along a direction is only its part that way, and the figures that name no direction are of the mean.", "Branches are counted from the lowest at each wavevector.", "The phonons' mesh has 1,694 wavevectors, and a listed mode's share of the heat is that of all its equivalent wavevectors together. The modes nearest Γ also stand for the longer waves that the mesh misses, so their shares, and those of the lowest frequencies, depend on the mesh. The four-phonon rates are sampled at random, so the lifetime and share of a mode that is scattered mostly that way can be far off.", "Tunnelling between branches is in the conductivity, and is left out of the shares of the heat and of the medians.", "Wavevectors q are in the reciprocal axes of the conventional cell.", "The remaining notes are on the crystal's structure and ground state.", "The gap in r²SCAN+rVV10 is typically 20 to 30% too narrow, by our tests."], "caution": "Some of these results are doubtful; see the notes after them.", "structure": {"cell": {"a": 6.522, "c": 8.387}, "sites": [["K", "2a", 0, 0, 0], ["Al", "2b", 0, 0, 0.5], ["Si", "2c", 0, 0.5, 0.25], ["S", "8g", 0.1585, 0.2491, 0.3595]], "relaxed_in": "r²SCAN+rVV10", "starting_structure": "a calculated one from the Alexandria database"}, "values": {"conductivity_W_per_m_K": 1.4, "conductivity_by_axis_W_per_m_K": {"a": 1.7, "b": 1.7, "c": 0.85}, "isotopically_pure_conductivity_W_per_m_K": 1.4, "conductivity_in_100_nm_grains_W_per_m_K": 1.3, "conductivity_by_axis_within_one_100_nm_grain_W_per_m_K": {"a": 1.5, "b": 1.5, "c": 0.78}, "frequency_below_which_heat_is_carried_in_100_nm_grains_cm-1": {"50%": 81, "90%": 337}, "percent_of_heat_by_the_lowest_three_branches_in_100_nm_grains": 50, "lattice_thermal_diffusivity_mm2_per_s": 1.0, "isochoric_heat_capacity_MJ_per_m3_K": 1.39, "heat_carriers": {"median_free_path_nm": 2.6, "median_speed_km_per_s": 2.2, "median_lifetime_ps": 1.3, "percent_of_heat_capacity_that_carries_half_the_heat": 5.6}, "heat_carriers_along_the_best_direction": {"median_speed_km_per_s": 1.8, "median_lifetime_ps": 1.4, "percent_of_heat_capacity_that_carries_half_the_heat": 3.1}, "heat_carriers_along_the_worst_direction": {"median_speed_km_per_s": 1.6, "median_lifetime_ps": 1.1, "percent_of_heat_capacity_that_carries_half_the_heat": 2.7}, "frequency_below_which_heat_is_carried_cm-1": {"50%": 66, "90%": 324}, "percent_of_heat_by_frequency_cm-1": {"0 to 50": 40, "50 to 100": 21, "100 to 150": 9, "150 to 200": 8, "200 to 250": 8, "250 to 300": 2, "300 to 350": 4, "350 to 400": 4, "over 400": 4}, "percent_of_heat_by_branch": {"1": 13, "2": 20, "3": 23, "4": 4, "5": 4, "6": 3, "7 to 21": 33}, "modes_that_carry_the_most_heat": [{"branch": 3, "at": "q = (1/11, 0, 0)", "equivalent_wavevectors": 4, "frequency_cm-1": 25, "speed_km_per_s": 5.3, "lifetime_ps": 29, "percent_of_heat": 6.5}, {"branch": 3, "at": "q = (1/11, 0, 1/7)", "equivalent_wavevectors": 8, "frequency_cm-1": 30, "speed_km_per_s": 4.2, "lifetime_ps": 7.7, "percent_of_heat": 2.1}, {"branch": 2, "at": "q = (1/11, 1/11, 0)", "equivalent_wavevectors": 4, "frequency_cm-1": 21, "speed_km_per_s": 3.5, "lifetime_ps": 21, "percent_of_heat": 1.8}, {"branch": 2, "at": "q = (1/11, 0, 1/7)", "equivalent_wavevectors": 8, "frequency_cm-1": 18, "speed_km_per_s": 2.4, "lifetime_ps": 16, "percent_of_heat": 1.5}, {"branch": 3, "at": "q = (0, 0, 1/7)", "equivalent_wavevectors": 2, "frequency_cm-1": 23, "speed_km_per_s": 4.0, "lifetime_ps": 18, "percent_of_heat": 1.5}, {"branch": 2, "at": "q = (1/11, 1/11, 1/7)", "equivalent_wavevectors": 8, "frequency_cm-1": 23, "speed_km_per_s": 2.8, "lifetime_ps": 13, "percent_of_heat": 1.4}, {"branch": 3, "at": "q = (2/11, 0, 0)", "equivalent_wavevectors": 4, "frequency_cm-1": 49, "speed_km_per_s": 4.7, "lifetime_ps": 7.8, "percent_of_heat": 1.0}, {"branch": 3, "at": "q = (1/11, 1/11, 0)", "equivalent_wavevectors": 4, "frequency_cm-1": 30, "speed_km_per_s": 4.4, "lifetime_ps": 7.6, "percent_of_heat": 1.0}], "heat_capacity_weighted_anharmonic_linewidth_percent_of_frequency": 4.6, "cubic_forces_at_classical_thermal_displacements_percent_of_harmonic": 17, "four_phonon_percent_of_heat_carrying_phonons_scattering": 23, "tunnelling_percent_of_conductivity": 17}, "ground_state": {"method": "r²SCAN+rVV10", "program": "dft", "energy_above_hull_meV_per_atom": 108, "magnetic_order": "none"}, "notes_on_the_results": {"notes": ["The conductivity would be 29% higher without four-phonon scattering, and 2% lower in the relaxation-time approximation.", "Our own correction for the longest sound waves, which phono3py's mesh samples poorly, gives 6% of the conductivity.", "The grains' walls are taken to scatter every phonon. The conductivity in grains includes 0.24 W/(m K) of tunnelling, which was calculated again with the walls' scattering added to the modes' widths. The values by axis within one grain include tunnelling.", "Tunnelling isn't calculated again for the mean values without four-phonon scattering and with one isotope of each element, but is held at 0.24 W/(m K).", "By the fitted force constants, the lowest optical mode at Γ is 70 cm⁻¹, with 79% of its kinetic energy on S and 18% on K; and the lowest mode of the waves that double the cell, at the zone-boundary point q = (0, 0, 1), is 21 cm⁻¹, with 73% of its kinetic energy on S and 20% on K. Under 40 cm⁻¹ the fit can be off by tens of cm⁻¹, and can hide a weak instability. A mode can be low because its atoms are heavy, so these shares needn't show which atom is held most loosely.", "At 300 K its phonons are strongly damped. Heat then also shifts their frequencies, which is left out, and can change the value by a third or more.", "A separate calculation of its harmonic spectrum, by frozen waves, found no imaginary mode at its own wavevectors.", "The remaining notes are on the crystal's structure and ground state.", "The crystal lies 108 meV per atom above another structure of this formula, one from our own calculations in space group P4/nbm."]}, "run_times": {"this_property": ["Drawing of randomly displaced supercells: 1 s on 4 vCPUs (AMD EPYC).", "r²SCAN+rVV10 single point, 130 runs: from 4 s (21 atoms, 18 k-points) to 12 s (35 atoms, 12 k-points) on 16 vCPUs (AMD EPYC), summing to 15 min.", "r²SCAN+rVV10 single point, 80 runs: from 9 s (21 atoms, 12 k-points) to 19 s (28 atoms, 9 k-points) on 4 vCPUs, summing to 16 min.", "r²SCAN DFPT permittivity and Born charges with their ground state (7 atoms, 4×4×4 k-mesh, further k-points of its own for the field's response): 10 s on 4 vCPUs (AMD EPYC).", "phono3py and FourPhonon, phonon Boltzmann transport with three-phonon scattering and randomly sampled four-phonon processes, after a fit of force constants to given forces (7 atoms, 1,694 three-phonon q-points): 3.4 min on 16 vCPUs (Intel Xeon).", "Together these used 5.9 vCPU-hours."]}}